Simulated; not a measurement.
{"formula": "BiAsN", "space_group": "Cm", "property": "piezoelectric response", "method": {"name": "r²SCAN+rVV10, from the Berry phases and stresses of strained cells, the Born charges and the vibrations at Γ, at 0 K, with the response to a field in r²SCAN", "program": "dft", "known_error": "In our tests of r²SCAN on three crystals like wurtzite, d₃₃ was 2 to 20% from the measured one, and a soft crystal's coefficients, or those whose electrons' and atoms' parts largely cancel, can be much further off."}, "notes": ["The coefficients are the independent ones of one domain, in Voigt's notation, with x along a and y in the plane of a and b. e is for a held strain, and d for a free crystal. Both change sign in the inverted crystal.", "The remaining notes are on the crystal's structure and ground state.", "The ground state's two gaps alone don't show whether spin–orbit coupling has inverted the bands.", "Without spin–orbit coupling, the gap in r²SCAN+rVV10 of a compound of Pb, Bi or Po can be far wider than the real one, as it is in PbTe and Bi₂Te₃."], "caution": "Some of these results are doubtful; see the notes after them.", "structure": {"cell": {"a": 6.876, "b": 3.976, "c": 13.144, "beta": 103.86}, "sites": [["Bi", "2a", 0, 0, 0], ["Bi", "2a", 0.1296, 0, 0.5558], ["As", "2a", 0.2786, 0, 0.8801], ["As", "2a", 0.5181, 0, 0.676], ["N", "2a", 0.4049, 0, 0.3014], ["N", "2a", 0.5116, 0, 0.2515]], "relaxed_in": "r²SCAN+rVV10", "starting_structure": "a calculated one from the Alexandria database"}, "values": {"largest_longitudinal_e_C_per_m2": 0.1, "largest_longitudinal_d_pC_per_N": null, "largest_shear_d_pC_per_N": null, "size_of_hydrostatic_d_pC_per_N": 5.5, "largest_longitudinal_g_mV_m_per_N": null, "largest_thickness_coupling_k2_percent": 1.3, "largest_shear_thickness_coupling_k2_percent": null, "largest_clamped_film_e31f_C_per_m2": 0.13, "largest_harvesting_figure_GPa": 0.41, "e_C_per_m2": {"e11": -0.06, "e12": 0.04, "e13": -0.03, "e15": 0.03, "e24": 0.02, "e26": 0.05, "e31": 0.01, "e32": -0.01, "e33": 0.04, "e35": -0.04}, "d_pC_per_N": null, "elastic_constants_GPa": {"C11": 58.0, "C12": 18.3, "C13": 4.0, "C22": 57.5, "C23": 5.7, "C33": 9.9, "C44": 4.3, "C55": 1.5, "C66": 20.7, "C15": -0.5, "C25": 0.2, "C35": 0.3, "C46": 1.4}}, "ground_state": {"method": "r²SCAN+rVV10", "program": "dft", "energy_above_hull_meV_per_atom": 101, "magnetic_order": "none"}, "notes_on_the_results": {"notes": ["The longitudinal e is largest in size along (x, y, z) = (−0.77, 0.00, 0.64), at +0.10 C/m². Of that, +0.15 comes from the electrons with the atoms held, and −0.05 from the atoms' shifts, to which the vibration at 176 cm⁻¹ (74% As and 26% Bi, by kinetic energy) gives −0.08.", "A plate's most nearly longitudinal thickness vibration has a coupling k² of up to 1.3%, with the plate's normal along (x, y, z) = (−0.33, 0.00, 0.94). Along it, the static permittivity with the cell held is 5.4, and the stiffness against stretching is 10 GPa. A shear thickness vibration's k² is too unsure to count as a result, since a small error in the forces would change it by more than a quarter.", "In a film that its substrate holds in the plane, the transverse coefficient e₃₁,f, which is the charge on its faces for a stretch in the plane, is up to 0.13 C/m² in size, with the film's normal along (x, y, z) = (−0.16, 0.08, 0.98). With that normal, e₃₁,f is −0.13 C/m² for a stretch along (x, y, z) = (0.93, −0.32, 0.18), against −0.06 for one across that. Of the −0.13, −0.08 comes from the electrons with the atoms held, and −0.05 from the atoms' shifts, to which the vibration at 175 cm⁻¹ (74% As and 26% Bi, by kinetic energy) gives −0.06. The harvesting figure e₃₁,f²/ε is up to 0.41 GPa, with the normal along (x, y, z) = (−0.15, 0.07, 0.99), where the film's relative permittivity is 4.7.", "The strain coefficients d are too unsure to count one by one, since together they would change by more than a quarter with C₁₁, C₂₂, … C₆₆ each 1 GPa stiffer and the vibrations stiffer by their likely error. Most of that change comes from the elastic constants. So stiffened, the largest longitudinal d would be 10.9 pC/N, a plate's largest voltage coefficient g would be 177 mV m/N and the largest shear coefficient would be 13.3 pC/N. The hydrostatic coefficient, which is the polarisation that an equal pressure on all sides gives, is less sensitive, and is 5.5 pC/N in size.", "Those oversensitive figures came out as follows: the shear k² 2.5%, the largest longitudinal d 20.0 pC/N, a plate's largest g 311.8 mV m/N and the largest shear coefficient 26.1 pC/N.", "The lowest vibration at Γ, at 20 cm⁻¹, is too near zero to tell whether the crystal would distort.", "Spin–orbit coupling may invert the bands, and these values, which leave it out, could then be far off.", "The remaining notes are on the crystal's structure and ground state.", "The crystal's relaxation moved far from the starting structure."]}, "run_times": {"this_property": ["r²SCAN+rVV10 finite-difference Γ-point phonons with their ground state (6 atoms, 128 k-points): 95 s on 16 vCPUs (Intel Xeon).", "r²SCAN DFPT permittivity and Born charges with their ground state (6 atoms, 128 k-points, 1,024-point k-mesh for the density and further k-points of its own for the field's response): 4.7 min on 16 vCPUs (Intel Xeon).", "r²SCAN+rVV10 single point with Berry-phase polarisation, 9 runs (6 atoms, 12×12×12 k-mesh): 31 s to 2.1 min each on 16 vCPUs, summing to 11 min.", "Together these used 4.5 vCPU-hours."]}}